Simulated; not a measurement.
{"formula": "Ba3GeO4", "space_group": "Pmn2_1", "property": "Pockels effect", "method": {"name": "r²SCAN perturbation theory for χ⁽²⁾, the Raman tensors, the Born charges and the vibrations at Γ, in a clamped cell at 0 K and at low optical frequency", "program": "The DFT code, with our own scripts for combining those by Veithen, Gonze and Ghosez's formula", "known_error": "In our tests of χ⁽²⁾, from which the electrons' part follows, on 17 crystals with gaps over 1.5 eV in r²SCAN, a main entry was typically 15% from the one measured with infrared light and at worst 3 times it, in NaNO₂, and small entries were far rougher."}, "notes": ["The electrons' response keeps r²SCAN's own gap, which is about 3.0 eV on its k-mesh, though a mesh can miss the band edges. The electrons' part of r doesn't rest on the vibrations, and is given for its own best directions.", "The remaining notes are on the crystal's structure and ground state.", "The gap in r²SCAN is typically 20 to 30% too narrow, by our tests."], "values": {"largest_r_pm_per_V": null, "largest_n3r_pm_per_V": null, "largest_n3r_over_the_permittivity_along_the_field_pm_per_V": null, "largest_electrons_part_pm_per_V": 0.57, "refractive_indices_for_light_polarised": {"along a": 2.14, "along b": 1.985, "along c": 1.986}}, "structure": {"cell": {"a": 11.171, "b": 5.403, "c": 5.411}, "sites": [["Ba", "2a", 0, 0.2522, 0], ["Ba", "4b", 0.2497, 0.2504, 0.5035], ["Ge", "2a", 0, 0.7278, 0.5251], ["O", "2a", 0, 0.3963, 0.4919], ["O", "2a", 0, 0.7602, 0.8564], ["O", "4b", 0.2301, 0.2546, 0.0121]], "relaxed_in": "r²SCAN", "starting_structure": "a calculated one from the Alexandria database"}, "ground_state": {"method": "r²SCAN", "program": "dft", "energy_above_hull_meV_per_atom": 127, "magnetic_order": "none"}, "notes_on_the_results": {"notes": ["No r is given. A vibration at Γ is imaginary, at 57i cm⁻¹, so in r²SCAN the crystal would distort, unless zero-point motion or heat holds it. The ions' response is given only at a minimum. That vibration's kinetic energy is 66% Ge, 23% O and 11% Ba. Moving the atoms along the vibration at 57i cm⁻¹ would lower the space group to P2_1."]}, "run_times": {"this_property": ["r²SCAN DFPT Raman tensors and χ⁽²⁾ with their ground state (16 atoms, 50 k-points, 196-point k-mesh for the density and further k-points of its own for the field's response): 4.6 min on 16 vCPUs (AMD EPYC).", "r²SCAN DFPT Γ-point phonons, permittivity and Born charges with their ground state (16 atoms, 48 k-points, further k-points of its own for the field's response): 40 s on 16 vCPUs (AMD EPYC).", "Together these used 84 vCPU-minutes."]}}